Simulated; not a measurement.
{"formula": "SrPbSe2", "space_group": "P4/mmm", "property": "refractive index and optical absorption", "method": {"name": "r²SCAN+rVV10 by independent particles, moved to HSE06's gap, without excitons, local fields, phonons or spin–orbit coupling", "program": "dft", "known_error": "In our test on PbTe, whose gap spin–orbit coupling nearly closes, this method falsely made it a solar cell of 28% efficiency."}, "notes": ["If p, d or f levels of Pb form a band edge, spin–orbit coupling mixes them, which can shrink the spread between polarisations.", "The onsets share the error of HSE06's gap. In our tests on 56 compounds of Tl, Pb or Bi, HSE06 without spin–orbit coupling missed the measured gap by 0.5 eV on average, and was usually too wide.", "The remaining notes are on the crystal's structure and ground state.", "The ground state's two gaps alone don't show whether spin–orbit coupling has inverted the bands.", "Without spin–orbit coupling, the gap in r²SCAN+rVV10 of a compound of Pb, Bi or Po can be far wider than the real one, as it is in PbTe and Bi₂Te₃.", "With spin–orbit coupling a gap in r²SCAN+rVV10 is usually too narrow, unless the bands are inverted, so it needn't be nearer the real one than the gap without."], "caution": "Some of these results are doubtful; see the notes after them.", "values": {"refractive_index_at_long_wavelengths": 3.14, "electronic_permittivity": 9.89, "refractive_index_at_589_nm": 4.05, "refractive_index_at_589_nm_by_polarisation": {"across c": 4.08, "along c": 3.99}, "birefringence_at_long_wavelengths": 0.057, "birefringence_at_589_nm": 0.088, "abbe_number": null, "onset_of_direct_absorption_at_1_per_μm_eV": 1.47, "onset_above_band_gap_eV": 0.2, "onset_of_direct_absorption_at_10_per_μm_eV": 2.11, "direct_absorption_at_589_nm_per_μm": 9.8, "efficiency_of_an_ideal_solar_cell_0.5_μm_thick_by_direct_absorption_percent": 27.8}, "structure": {"cell": {"a": 4.379, "c": 6.189}, "sites": [["Sr", "1a", 0, 0, 0], ["Pb", "1d", 0.5, 0.5, 0.5], ["Se", "1b", 0, 0, 0.5], ["Se", "1c", 0.5, 0.5, 0]], "relaxed_in": "r²SCAN+rVV10", "starting_structure": "a calculated one from the Alexandria database"}, "ground_state": {"method": "r²SCAN+rVV10", "program": "dft", "energy_above_hull_meV_per_atom": 0, "magnetic_order": "none"}, "notes_on_the_results": {"notes": ["Spin–orbit coupling takes much of HSE06's gap, so this spectrum, which lacks it, may be far from the real one.", "Every transition is moved up by 0.16 eV, which makes the least direct gap 1.27 eV, as in HSE06. That is also its band gap.", "The transition across r²SCAN+rVV10's least direct gap, at R, is allowed: its Kane energy 2|p|²/m is 1.84 eV, as a mean over polarisations (2.8 across c and 0.00 along c).", "Some polarisation reaches 1 per μm at 1.38 eV, and at 1.69 eV all of them do, a spread of 0.31 eV. By axis, it is first reached at 1.38 eV across c and 1.69 eV along c.", "Up to 8 eV, the mean ε₂, smoothed by 0.1 eV, has peaks of 20 at 3.0 eV and 6.7 at 5.4 eV.", "Light of 589 nm lies above the direct gap, so the index there is the real part of a complex one, which we haven't tested and which can change fast with the wavelength. The mean index rises by 0.5892 from 656 to 486 nm, for an Abbe number of 5.2, which doesn't count, since the crystal absorbs at or near those wavelengths.", "Sunlight (AM1.5G) offers 36.9 mA/cm² above the band gap of 1.27 eV, of which a film 500 nm thick on a mirror, with no reflection at its front, absorbs 31.3. With only the radiative loss of a perfect absorber with that gap, a film's efficiency would be 27.8%.", "Spin–orbit coupling, which is left out, narrows the least direct gap by 0.78 eV, and may move the onsets by as much. The absorption at 589 nm could then be much stronger. A solar cell's efficiency could be far from this one."]}, "run_times": {"this_property": ["HSE06 single point with band energies (4 atoms, 108 k-points, bands at 5 k-points): 11 s on 16 vCPUs (AMD EPYC).", "r²SCAN+rVV10 single point with independent-particle optics (4 atoms, 150 k-points, 75-point k-mesh for the optics, 55 bands, k·p interpolation between the k-points): 20 s on 4 vCPUs (AMD EPYC).", "r²SCAN+rVV10 single point with independent-particle optics (4 atoms, 150 k-points, 1 k-point for the optics, 13 empty bands): 7 s on 4 vCPUs (AMD EPYC).", "Together these used 4.7 vCPU-minutes."]}}